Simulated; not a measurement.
{"formula": "Tl4OBrF", "space_group": "P2_1/m", "property": "Bader charges", "method": {"name": "r²SCAN+rVV10, with Bader's analysis of the density", "program": "our DFT code", "known_error": "In our tests on over 100 crystals, our DFT code's and VASP's mean charges of an element differed by 0.01 e in the median, and by about 0.3 e at most, in perchlorates, where our DFT code's match a calculation with all the electrons."}, "notes": ["A Bader charge is not an oxidation state: in a salt it's usually smaller, and in an alloy it also counts how the atoms share the space.", "Our own script averages the atoms' charges, and gives any maximum of the density on a bond between two like atoms of a non-metal or metalloid to those atoms.", "The values leave out spin–orbit coupling.", "The remaining notes are on the crystal's structure and ground state.", "The gap in r²SCAN+rVV10 is typically 20 to 30% too narrow, by our tests."], "caution": "The crystal's structure or ground state is in some doubt; see the notes after the results.", "structure": {"cell": {"a": 6.513, "b": 6.953, "c": 8.569, "beta": 103.99}, "sites": [["Tl", "2e", 0.0324, 0.25, 0.4329], ["Tl", "2e", 0.1504, 0.25, 0.8897], ["Tl", "4f", 0.4445, 0.5024, 0.2908], ["O", "2e", 0.3035, 0.25, 0.6627], ["Br", "2e", 0.6827, 0.25, 0.0329], ["F", "2e", 0.8118, 0.25, 0.6323]], "relaxed_in": "r²SCAN+rVV10", "starting_structure": "a calculated one from the Alexandria database"}, "values": {"mean_charges_e": {"Tl": 0.67, "O": -1.18, "Br": -0.67, "F": -0.81}, "mean_basin_volumes_Å3": {"Tl": 30.7, "O": 15.1, "Br": 34.7, "F": 15.5}}, "ground_state": {"method": "r²SCAN+rVV10", "program": "our DFT code", "energy_above_hull_meV_per_atom": 64, "magnetic_order": "none"}, "notes_on_the_results": {"notes": ["The remaining notes are on the crystal's structure and ground state.", "The crystal's strongest bonds, judged by their lengths, formed layers before its relaxation, and now form a three-dimensional network."]}, "run_times": {"this_property": ["Our DFT code, r²SCAN+rVV10 single point with Bader charges (14 atoms, 120 k-points): 19 s on 16 vCPUs (Intel Xeon)."]}}